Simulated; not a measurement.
{"formula": "Rb2NbCl4F2", "space_group": "C2/m", "property": "a calculation that gave no result", "of": {"calculation": "magnetocrystalline anisotropy", "settings": {"functional": "r2SCAN", "self-consistent": false}}, "method": {"name": "magnetocrystalline anisotropy, for the crystal as relaxed in r²SCAN+rVV10", "program": "dft"}, "notes": ["The remaining notes are on the crystal's structure and ground state.", "Without a U, the gap in r²SCAN+rVV10 of a compound with moments on an open d shell can be several times too narrow.", "r²SCAN+rVV10 can choose the wrong magnetic order, or give one to a crystal that really has none."], "structure": {"cell": {"a": 8.945, "b": 10.079, "c": 6.751, "beta": 131.69}, "sites": [["Rb", "4g", 0, 0.2819, 0], ["Nb", "2c", 0, 0, 0.5], ["Cl", "4h", 0, 0.2439, 0.5], ["Cl", "4i", 0.1932, 0, 0.9791], ["F", "4i", 0.2502, 0, 0.5831]], "relaxed_in": "r²SCAN+rVV10", "starting_structure": "a calculated one, made by putting other elements into a structure from the Materials Project or the Crystallography Open Database and relaxing it with the learned potential PET-OMat"}, "ground_state": {"method": "r²SCAN+rVV10", "program": "dft", "energy_above_hull_meV_per_atom": 0, "magnetic_order": "antiferromagnetic"}, "notes_on_the_results": {"notes": ["The anisotropy is not settled, since second variation couldn't be solved, and self-consistent runs alone aren't made for an order of so low a symmetry. The finest k-mesh has 30 points, with a smearing of 0.05 eV."]}, "run_times": {"this_calculation": ["r²SCAN single point with force-theorem magnetic anisotropy, stopped by an error (18 atoms, 30 k-points, spin-polarised): 66 s on 16 vCPUs (Intel Xeon).", "r²SCAN single point (18 atoms, 30 k-points, spin-polarised): 61 s on 4 vCPUs (Intel Xeon).", "pymatgen, Ewald sums of magnetic dipoles: 1 s on 4 vCPUs (AMD EPYC).", "Together these used 22 vCPU-minutes."]}}